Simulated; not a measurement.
{"formula": "Mn2SiO4", "space_group": "Pnma", "property": "sound speeds, the Debye temperature, and rough estimates of the thermal conductivity", "method": {"name": "Christoffel's equation for sound, starting from the crystal as relaxed in rev-vdW-DF2", "program": "VASP 6.6.1", "run_in": "rev-vdW-DF2", "by_quantity": ["Debye temperature, longitudinal speed of sound, transverse speed of sound: rev-vdW-DF2, from the elastic constants"], "in_general": "The elastic constants, from strained cells in the ground state's own method, give the speeds and the Debye temperature. Cahill's model gives the conductivity of a glass, and Slack's formula a rough one for the crystal, with no scattering calculated and the anharmonicity guessed from Poisson's ratio. In our test on 51 measured crystals, with r²SCAN's elastic constants, Slack's was typically off by a factor of 2.6, either way. The ground state's own program gives the stresses. Our own scripts fit the elastic constants to them, and apply the published formulas."}, "values": {"longitudinal_sound_speed_of_a_polycrystal_in_km/s": 6.56, "shear_sound_speed_of_a_polycrystal_in_km/s": 3.23, "Debye_mean_of_the_sound_speeds_in_km/s": 3.59, "highest_sound_speed_in_any_direction_in_km/s": 7.54, "lowest_sound_speed_in_any_direction_in_km/s": 2.7, "acoustic_impedance_of_a_polycrystal_in_MRayl": 27.2, "Debye_temperature_from_the_elastic_constants_in_K": 473, "least_lattice_thermal_conductivity_at_300_K_by_Cahill's_model_in_W/(m_K)": 1.17, "lattice_thermal_conductivity_at_300_K_by_Slack's_formula_in_W/(m_K)": 1.8}, "structure": {"cell": {"a": 10.517, "b": 6.255, "c": 4.91}, "sites": [["Mn", "4a", 0, 0, 0], ["Mn", "4c", 0.2169, 0.25, 0.4821], ["Si", "4c", 0.4026, 0.25, 0.9267], ["O", "4c", 0.0485, 0.25, 0.7119], ["O", "4c", 0.4057, 0.25, 0.2593], ["O", "8d", 0.1649, 0.5388, 0.2841]], "relaxed_in": "rev-vdW-DF2", "starting_structure": "a measured one from the Crystallography Open Database"}, "notes_on_the_results": {"notes": ["Sound, from the elastic constants by VASP's rev-vdW-DF2: in a polycrystal 6.56 km/s lengthwise and 3.23 in shear, from a bulk modulus of 121 GPa, a shear modulus of 43.2 GPa and a density of 4.15 g/cm³. Its acoustic impedance is 27.2 MRayl.", "The three waves' speeds in km/s are 5.99, 3.28 and 2.70 along a; 6.95, 3.13 and 2.70 along b; 7.54, 3.28 and 3.13 along c. Over all directions they range from 2.70 to 7.54.", "Debye temperature: 473 K, from a mean speed of 3.59 km/s, which is over the single crystal's directions and weights the slowest waves most.", "Cahill's model gives 1.17 W/(m K) at 300 K for the conductivity that its lattice would have as a glass, which is roughly the least that it could have.", "Slack's formula gives 1.8 W/(m K) at 300 K, for 28 atoms in the primitive cell and a Grüneisen parameter of 2.05, which is only guessed from Poisson's ratio, 0.34. No scattering of phonons was calculated."]}, "run_times": {"this_calculation": ["The learned potential PET-OMat, finite-difference Hessian to precondition DFT's relaxation, 7 runs (28 atoms): 10 to 11 s each on 4 vCPUs (Intel Xeon), summing to 76 s.", "VASP, rev-vdW-DF2 relaxation in a fixed cell for the elastic constants, 7 runs (28 atoms, 60 k-points, spin-polarised): from 8.8 min (2 steps) to 29 min (5 steps) on 32 vCPUs, summing to 2.0 h.", "Together these used 63 vCPU-hours."]}}